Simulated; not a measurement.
{"series": "the passivants of one O vacancy (at O211, a vacancy of O) in a stack of monoclinic HfO₂(001) on amorphous SiO₂, by the passivant", "what_changes": "the passivant", "about": "These values are gathered from the members' own records, and the series may have further members that aren't given here. A pair of members is compared in the methods that have both. The methods disagree on it if two put it in opposite orders, each by more than any stated margin, and it's otherwise too close to tell if one is within that margin. Signs are counted likewise. A percentage is null where the mean size is within the margin. Agreement between methods doesn't show that they're right.", "quantities": [{"quantity": "the binding energy against the free atoms or radicals, in eV, with the Fermi level at mid-gap in monoclinic HfO₂", "methods_and_checks": ["Plane-wave PAW DFT, with waves that fade out about a cutoff of 510 eV and end at 561, the one k-point (¼, ¼, ¼) and 0.01 eV of Gaussian smearing. The meta-GGA r²SCAN and the screened hybrid HSE06 each relaxed all the atoms, at a fixed lattice. The learned potential PET-MAD proposed the forms. Each defect is in its lowest held charge, and a group such as OH is whole unless a note says otherwise. A layer's band edges are calculated apart, in the same functional on a k-mesh, and lined up by the potential at its inner atoms. They are the bulk material's, and lack a thin layer's confinement, though a monolayer's are those of the lone sheet. A crystal's have r²SCAN's shift from spin–orbit coupling, which nothing else has, and a glass's lie in the tails of its bands. Against 10 measured activation energies of H₂'s reaction with dangling bonds and of the H's loss, with zero-point terms, HSE06 was 0.35 eV off on average (16% of their size). That missed our marks, but beat predicting no change between like cases. The others' mean misses were: HISS 0.36 eV (17%), r²SCAN 0.39 eV (18%). At the Si and Ge of a channel, its barriers counted from H₂ in the gas were on average 0.33 eV too low (21%), and its energies to free an H atom 0.48 eV too high (18%). Some of the measured barriers count from H₂ dissolved in the oxide, which could move that first error by 0.1 eV (6%) either way. Those are all in Si, SiGe, SiC or SiO₂, and no other material's, passivant's or step's energy was checked. r²SCAN's anharmonic X–H stretches were on average 2.6% from 12 measured ones, some of them on free surfaces. That failed our check, as it did no better between like cases than predicting no change. Against 10 measured levels of dangling bonds at Si and SiC under SiO₂, HSE06 was 0.58 eV off on average (28% of the gap). That failed our check, as it did no better between like cases than predicting no change. On Si its +1/0 levels were on average 0.31 eV too low (28%), and its 0/−1 levels 0.13 eV too high (12%). On SiC those of a C adatom over a second-layer C, which may not be the measured centre, were 2.01 eV too high (62%). Against 46 measured levels of main-group defects in bulk crystals, placed in the middle of such stacks' channels, HSE06 gave a value for 43, and was 0.13 eV off on average (7% of the gap). That missed our marks, but beat predicting no change between like cases. Against 24 measured levels of transition metals placed likewise, HSE06 was 0.18 eV off on average (13% of the gap). That passed our check. Against 9 measured levels in insulators, which are less surely assigned, HSE06 gave a value for 7, and was 0.54 eV off on average (8% of the insulator's calculated gap), mostly too low. That missed our marks, but beat predicting no change between like cases. Against 36 measured valence offsets at insulators, HSE06 was 0.73 eV off on average (36% of their size), mostly too low. That missed our marks, but beat predicting no change between like cases. HSE06's isotropic hyperfine couplings were a median of 22% from 9 measured ones. That missed our marks, but beat predicting no change between like cases. For monoclinic HfO₂(001) on amorphous SiO₂, the HSE06 barrier for holes from monoclinic HfO₂ into amorphous SiO₂, as a mean over its interfaces, is 0.44 eV (43%) under the median of 2 laboratories' measurements."], "members": [{"member": "2 F", "note": "At mid-gap HSE06 has the charge +2 when bare, and 0 with the passivant. Bare: In r²SCAN charge 0 lies 0.57 eV lower, by its relaxation alone, once the defect has moved to a site nearby, which isn't counted here.", "HSE06": 9.18, "HISS": 8.99, "r²SCAN": 10.1}, {"member": "2 H", "note": "At mid-gap HSE06 has the charge +2 when bare, and +2 with the passivant. In HSE06's charge +4 the passivant has left the vacancy's neighbours, and bonds only to O149 and O227. That charge's energies and levels are those of the open vacancy with the passivant beside it. In HSE06's charge +3 the passivant has left the vacancy's neighbours, and bonds only to O149 and O227. That charge's energies and levels are those of the open vacancy with the passivant beside it. Bare: In r²SCAN charge 0 lies 0.57 eV lower, by its relaxation alone, once the defect has moved to a site nearby, which isn't counted here.", "HSE06": 4.77, "HISS": 4.79, "r²SCAN": 4.87}, {"member": "F", "note": "At mid-gap HSE06 has the charge +2 when bare, and +1 with the passivant. In HSE06's charge 0 the passivant has left the defect's own atoms, and bonds to Hf46 and Si152. Bare: In r²SCAN charge 0 lies 0.57 eV lower, by its relaxation alone, once the defect has moved to a site nearby, which isn't counted here.", "HSE06": 5.49, "HISS": 5.4, "r²SCAN": 5.93}, {"member": "H", "note": "At mid-gap HSE06 has the charge +2 when bare, and +1 with the passivant. In HSE06's charge +3 the passivant has left the vacancy's neighbours, and bonds only to O149. That charge's energies and levels are those of the open vacancy with the passivant beside it. In HSE06's charge +2 the passivant has left the vacancy's neighbours, and bonds only to O267. That charge's energies and levels are those of the open vacancy with the passivant beside it. Bare: In r²SCAN charge 0 lies 0.57 eV lower, by its relaxation alone, once the defect has moved to a site nearby, which isn't counted here. With the passivant: In HSE06 these atoms have left their sites in the clean stack, by up to 1.9 Å: in charge +3, Si163; in charge +2, +1, 0 and −1, Si161. The energies and levels of such a charge include that rearrangement. With the passivant: In charge +2 the atoms ended in different forms in HSE06 and r²SCAN, so part of their difference is one of structure.", "HSE06": 2.75, "HISS": 2.78, "r²SCAN": 3.05}, {"member": "NH", "note": "At mid-gap HSE06 has the charge +2 when bare, and 0 with the passivant. In HSE06's charge +6 the group has come apart, as H269 has left it. In HSE06's charge +6 the passivant has left the vacancy's neighbours, and bonds only to O249. That charge's energies and levels are those of the open vacancy with the passivant beside it. In HSE06's charge +5 the group has come apart, as H269 has left it. In HSE06's charge +5 the passivant has left the vacancy's neighbours, and bonds only to O249. That charge's energies and levels are those of the open vacancy with the passivant beside it. Bare: In r²SCAN charge 0 lies 0.57 eV lower, by its relaxation alone, once the defect has moved to a site nearby, which isn't counted here. With the passivant: In HSE06 these atoms have left their sites in the clean stack, by up to 3.8 Å: in charge +6 and +5, Si163 and O249; in charge +4, O149; in charge +3, O249. The energies and levels of such a charge include that rearrangement. With the passivant: In charge +4 and +2 the atoms ended in different forms in HSE06 and r²SCAN, so part of their difference is one of structure. ", "HSE06": 3.8, "HISS": 3.3, "r²SCAN": 4.46}], "agreement": {"margin": 0.05, "all methods": {"on_each_member's_sign": {"agree": 5, "disagree": 0}, "on_each_pair's_order": {"agree": 10, "disagree": 0}}, "HISS against HSE06": {"on_each_member's_sign": {"agree": 5, "disagree": 0}, "on_each_pair's_order": {"agree": 10, "disagree": 0}, "mean_difference": -0.146, "mean_absolute_difference_as_percent_of_the_mean_size": 3.2, "mean_absolute_difference_in_changes_between_members_as_percent_of_their_mean_size": 8.7}, "r²SCAN against HSE06": {"on_each_member's_sign": {"agree": 5, "disagree": 0}, "on_each_pair's_order": {"agree": 10, "disagree": 0}, "mean_difference": 0.484, "mean_absolute_difference_as_percent_of_the_mean_size": 9.3, "mean_absolute_difference_in_changes_between_members_as_percent_of_their_mean_size": 13.7}}}, {"quantity": "the energy that passivation takes up, in eV, with atoms exchanged with their elements and the Fermi level at mid-gap in monoclinic HfO₂", "methods_and_checks": ["Plane-wave PAW DFT, with waves that fade out about a cutoff of 510 eV and end at 561, the one k-point (¼, ¼, ¼) and 0.01 eV of Gaussian smearing. The meta-GGA r²SCAN and the screened hybrid HSE06 each relaxed all the atoms, at a fixed lattice. The learned potential PET-MAD proposed the forms. Each defect is in its lowest held charge, and a group such as OH is whole unless a note says otherwise. A layer's band edges are calculated apart, in the same functional on a k-mesh, and lined up by the potential at its inner atoms. They are the bulk material's, and lack a thin layer's confinement, though a monolayer's are those of the lone sheet. A crystal's have r²SCAN's shift from spin–orbit coupling, which nothing else has, and a glass's lie in the tails of its bands. Against 10 measured activation energies of H₂'s reaction with dangling bonds and of the H's loss, with zero-point terms, HSE06 was 0.35 eV off on average (16% of their size). That missed our marks, but beat predicting no change between like cases. The others' mean misses were: HISS 0.36 eV (17%), r²SCAN 0.39 eV (18%). At the Si and Ge of a channel, its barriers counted from H₂ in the gas were on average 0.33 eV too low (21%), and its energies to free an H atom 0.48 eV too high (18%). Some of the measured barriers count from H₂ dissolved in the oxide, which could move that first error by 0.1 eV (6%) either way. Those are all in Si, SiGe, SiC or SiO₂, and no other material's, passivant's or step's energy was checked. r²SCAN's anharmonic X–H stretches were on average 2.6% from 12 measured ones, some of them on free surfaces. That failed our check, as it did no better between like cases than predicting no change. Against 10 measured levels of dangling bonds at Si and SiC under SiO₂, HSE06 was 0.58 eV off on average (28% of the gap). That failed our check, as it did no better between like cases than predicting no change. On Si its +1/0 levels were on average 0.31 eV too low (28%), and its 0/−1 levels 0.13 eV too high (12%). On SiC those of a C adatom over a second-layer C, which may not be the measured centre, were 2.01 eV too high (62%). Against 46 measured levels of main-group defects in bulk crystals, placed in the middle of such stacks' channels, HSE06 gave a value for 43, and was 0.13 eV off on average (7% of the gap). That missed our marks, but beat predicting no change between like cases. Against 24 measured levels of transition metals placed likewise, HSE06 was 0.18 eV off on average (13% of the gap). That passed our check. Against 9 measured levels in insulators, which are less surely assigned, HSE06 gave a value for 7, and was 0.54 eV off on average (8% of the insulator's calculated gap), mostly too low. That missed our marks, but beat predicting no change between like cases. Against 36 measured valence offsets at insulators, HSE06 was 0.73 eV off on average (36% of their size), mostly too low. That missed our marks, but beat predicting no change between like cases. HSE06's isotropic hyperfine couplings were a median of 22% from 9 measured ones. That missed our marks, but beat predicting no change between like cases. For monoclinic HfO₂(001) on amorphous SiO₂, the HSE06 barrier for holes from monoclinic HfO₂ into amorphous SiO₂, as a mean over its interfaces, is 0.44 eV (43%) under the median of 2 laboratories' measurements."], "members": [{"member": "2 F", "note": "At mid-gap HSE06 has the charge +2 when bare, and 0 with the passivant. Bare: In r²SCAN charge 0 lies 0.57 eV lower, by its relaxation alone, once the defect has moved to a site nearby, which isn't counted here.", "HSE06": -7.62, "HISS": -7.69, "r²SCAN": -8.39}, {"member": "2 H", "note": "At mid-gap HSE06 has the charge +2 when bare, and +2 with the passivant. In HSE06's charge +4 the passivant has left the vacancy's neighbours, and bonds only to O149 and O227. That charge's energies and levels are those of the open vacancy with the passivant beside it. In HSE06's charge +3 the passivant has left the vacancy's neighbours, and bonds only to O149 and O227. That charge's energies and levels are those of the open vacancy with the passivant beside it. Bare: In r²SCAN charge 0 lies 0.57 eV lower, by its relaxation alone, once the defect has moved to a site nearby, which isn't counted here.", "HSE06": -0.24, "HISS": -0.26, "r²SCAN": -0.2}, {"member": "F", "note": "At mid-gap HSE06 has the charge +2 when bare, and +1 with the passivant. In HSE06's charge 0 the passivant has left the defect's own atoms, and bonds to Hf46 and Si152. Bare: In r²SCAN charge 0 lies 0.57 eV lower, by its relaxation alone, once the defect has moved to a site nearby, which isn't counted here.", "HSE06": -4.71, "HISS": -4.75, "r²SCAN": -5.07}, {"member": "H", "note": "At mid-gap HSE06 has the charge +2 when bare, and +1 with the passivant. In HSE06's charge +3 the passivant has left the vacancy's neighbours, and bonds only to O149. That charge's energies and levels are those of the open vacancy with the passivant beside it. In HSE06's charge +2 the passivant has left the vacancy's neighbours, and bonds only to O267. That charge's energies and levels are those of the open vacancy with the passivant beside it. Bare: In r²SCAN charge 0 lies 0.57 eV lower, by its relaxation alone, once the defect has moved to a site nearby, which isn't counted here. With the passivant: In HSE06 these atoms have left their sites in the clean stack, by up to 1.9 Å: in charge +3, Si163; in charge +2, +1, 0 and −1, Si161. The energies and levels of such a charge include that rearrangement. With the passivant: In charge +2 the atoms ended in different forms in HSE06 and r²SCAN, so part of their difference is one of structure.", "HSE06": -0.48, "HISS": -0.52, "r²SCAN": -0.71}, {"member": "NH", "note": "At mid-gap HSE06 has the charge +2 when bare, and 0 with the passivant. In HSE06's charge +6 the group has come apart, as H269 has left it. In HSE06's charge +6 the passivant has left the vacancy's neighbours, and bonds only to O249. That charge's energies and levels are those of the open vacancy with the passivant beside it. In HSE06's charge +5 the group has come apart, as H269 has left it. In HSE06's charge +5 the passivant has left the vacancy's neighbours, and bonds only to O249. That charge's energies and levels are those of the open vacancy with the passivant beside it. Bare: In r²SCAN charge 0 lies 0.57 eV lower, by its relaxation alone, once the defect has moved to a site nearby, which isn't counted here. With the passivant: In HSE06 these atoms have left their sites in the clean stack, by up to 3.8 Å: in charge +6 and +5, Si163 and O249; in charge +4, O149; in charge +3, O249. The energies and levels of such a charge include that rearrangement. With the passivant: In charge +4 and +2 the atoms ended in different forms in HSE06 and r²SCAN, so part of their difference is one of structure. ", "HSE06": -0.34, "HISS": 0.01, "r²SCAN": -1.0}], "agreement": {"margin": 0.05, "all methods": {"on_each_member's_sign": {"agree": 4, "disagree": 0, "too_close_to_tell": 1}, "on_each_pair's_order": {"agree": 8, "disagree": 2}}, "HISS against HSE06": {"on_each_member's_sign": {"agree": 4, "disagree": 0, "too_close_to_tell": 1}, "on_each_pair's_order": {"agree": 9, "disagree": 1}, "mean_difference": 0.036, "mean_absolute_difference_as_percent_of_the_mean_size": 3.9, "mean_absolute_difference_in_changes_between_members_as_percent_of_their_mean_size": 4.5}, "r²SCAN against HSE06": {"on_each_member's_sign": {"agree": 5, "disagree": 0}, "on_each_pair's_order": {"agree": 9, "disagree": 1}, "mean_difference": -0.396, "mean_absolute_difference_as_percent_of_the_mean_size": 15.4, "mean_absolute_difference_in_changes_between_members_as_percent_of_their_mean_size": 10.7}}}, {"quantity": "the level +4/+3 with the passivant, in eV over the valence edge of monoclinic HfO₂", "methods_and_checks": ["Plane-wave PAW DFT, with waves that fade out about a cutoff of 510 eV and end at 561, the one k-point (¼, ¼, ¼) and 0.01 eV of Gaussian smearing. The meta-GGA r²SCAN and the screened hybrid HSE06 each relaxed all the atoms, at a fixed lattice. The learned potential PET-MAD proposed the forms. Each defect is in its lowest held charge, and a group such as OH is whole unless a note says otherwise. A layer's band edges are calculated apart, in the same functional on a k-mesh, and lined up by the potential at its inner atoms. They are the bulk material's, and lack a thin layer's confinement, though a monolayer's are those of the lone sheet. A crystal's have r²SCAN's shift from spin–orbit coupling, which nothing else has, and a glass's lie in the tails of its bands. Against 10 measured activation energies of H₂'s reaction with dangling bonds and of the H's loss, with zero-point terms, HSE06 was 0.35 eV off on average (16% of their size). That missed our marks, but beat predicting no change between like cases. The others' mean misses were: HISS 0.36 eV (17%), r²SCAN 0.39 eV (18%). At the Si and Ge of a channel, its barriers counted from H₂ in the gas were on average 0.33 eV too low (21%), and its energies to free an H atom 0.48 eV too high (18%). Some of the measured barriers count from H₂ dissolved in the oxide, which could move that first error by 0.1 eV (6%) either way. Those are all in Si, SiGe, SiC or SiO₂, and no other material's, passivant's or step's energy was checked. r²SCAN's anharmonic X–H stretches were on average 2.6% from 12 measured ones, some of them on free surfaces. That failed our check, as it did no better between like cases than predicting no change. Against 10 measured levels of dangling bonds at Si and SiC under SiO₂, HSE06 was 0.58 eV off on average (28% of the gap). That failed our check, as it did no better between like cases than predicting no change. On Si its +1/0 levels were on average 0.31 eV too low (28%), and its 0/−1 levels 0.13 eV too high (12%). On SiC those of a C adatom over a second-layer C, which may not be the measured centre, were 2.01 eV too high (62%). Against 46 measured levels of main-group defects in bulk crystals, placed in the middle of such stacks' channels, HSE06 gave a value for 43, and was 0.13 eV off on average (7% of the gap). That missed our marks, but beat predicting no change between like cases. Against 24 measured levels of transition metals placed likewise, HSE06 was 0.18 eV off on average (13% of the gap). That passed our check. Against 9 measured levels in insulators, which are less surely assigned, HSE06 gave a value for 7, and was 0.54 eV off on average (8% of the insulator's calculated gap), mostly too low. That missed our marks, but beat predicting no change between like cases. Against 36 measured valence offsets at insulators, HSE06 was 0.73 eV off on average (36% of their size), mostly too low. That missed our marks, but beat predicting no change between like cases. HSE06's isotropic hyperfine couplings were a median of 22% from 9 measured ones. That missed our marks, but beat predicting no change between like cases. For monoclinic HfO₂(001) on amorphous SiO₂, the HSE06 barrier for holes from monoclinic HfO₂ into amorphous SiO₂, as a mean over its interfaces, is 0.44 eV (43%) under the median of 2 laboratories' measurements."], "members": [{"member": "2 H", "note": "In HSE06 these two charges are never the lowest together. In HSE06's charge +4 the passivant has left the vacancy's neighbours, and bonds only to O149 and O227. That charge's energies and levels are those of the open vacancy with the passivant beside it. In HSE06's charge +3 the passivant has left the vacancy's neighbours, and bonds only to O149 and O227. That charge's energies and levels are those of the open vacancy with the passivant beside it. Bare: In r²SCAN charge 0 lies 0.57 eV lower, by its relaxation alone, once the defect has moved to a site nearby, which isn't counted here.", "HSE06": 3.92, "HISS": 4.52, "TASK": 3.6, "r²SCAN": 3.15}, {"member": "NH", "note": "In HSE06 these two charges are never the lowest together. In HSE06's charge +6 the group has come apart, as H269 has left it. In HSE06's charge +6 the passivant has left the vacancy's neighbours, and bonds only to O249. That charge's energies and levels are those of the open vacancy with the passivant beside it. In HSE06's charge +5 the group has come apart, as H269 has left it. In HSE06's charge +5 the passivant has left the vacancy's neighbours, and bonds only to O249. That charge's energies and levels are those of the open vacancy with the passivant beside it. Bare: In r²SCAN charge 0 lies 0.57 eV lower, by its relaxation alone, once the defect has moved to a site nearby, which isn't counted here. With the passivant: In HSE06 these atoms have left their sites in the clean stack, by up to 3.8 Å: in charge +6 and +5, Si163 and O249; in charge +4, O149; in charge +3, O249. The energies and levels of such a charge include that rearrangement. With the passivant: In charge +4 and +2 the atoms ended in different forms in HSE06 and r²SCAN, so part of their difference is one of structure. ", "HSE06": 0.57, "HISS": 0.98, "TASK": 0.06, "r²SCAN": -1.53}], "agreement": {"margin": 0.05, "HISS against HSE06": {"on_each_member's_sign": {"agree": 2, "disagree": 0}, "on_each_pair's_order": {"agree": 1, "disagree": 0}, "mean_difference": 0.505, "mean_absolute_difference_as_percent_of_the_mean_size": 22.5, "mean_absolute_difference_in_changes_between_members_as_percent_of_their_mean_size": 5.7}, "TASK against HSE06": {"on_each_member's_sign": {"agree": 2, "disagree": 0}, "on_each_pair's_order": {"agree": 1, "disagree": 0}, "mean_difference": -0.415, "mean_absolute_difference_as_percent_of_the_mean_size": 18.5, "mean_absolute_difference_in_changes_between_members_as_percent_of_their_mean_size": 5.7}, "r²SCAN against HSE06": {"on_each_member's_sign": {"agree": 1, "disagree": 1}, "on_each_pair's_order": {"agree": 1, "disagree": 0}, "mean_difference": -1.44, "mean_absolute_difference_as_percent_of_the_mean_size": 63.9, "mean_absolute_difference_in_changes_between_members_as_percent_of_their_mean_size": 39.7}}}, {"quantity": "the level +3/+2 with the passivant, in eV over the valence edge of monoclinic HfO₂", "methods_and_checks": ["Plane-wave PAW DFT, with waves that fade out about a cutoff of 510 eV and end at 561, the one k-point (¼, ¼, ¼) and 0.01 eV of Gaussian smearing. The meta-GGA r²SCAN and the screened hybrid HSE06 each relaxed all the atoms, at a fixed lattice. The learned potential PET-MAD proposed the forms. Each defect is in its lowest held charge, and a group such as OH is whole unless a note says otherwise. A layer's band edges are calculated apart, in the same functional on a k-mesh, and lined up by the potential at its inner atoms. They are the bulk material's, and lack a thin layer's confinement, though a monolayer's are those of the lone sheet. A crystal's have r²SCAN's shift from spin–orbit coupling, which nothing else has, and a glass's lie in the tails of its bands. Against 10 measured activation energies of H₂'s reaction with dangling bonds and of the H's loss, with zero-point terms, HSE06 was 0.35 eV off on average (16% of their size). That missed our marks, but beat predicting no change between like cases. The others' mean misses were: HISS 0.36 eV (17%), r²SCAN 0.39 eV (18%). At the Si and Ge of a channel, its barriers counted from H₂ in the gas were on average 0.33 eV too low (21%), and its energies to free an H atom 0.48 eV too high (18%). Some of the measured barriers count from H₂ dissolved in the oxide, which could move that first error by 0.1 eV (6%) either way. Those are all in Si, SiGe, SiC or SiO₂, and no other material's, passivant's or step's energy was checked. r²SCAN's anharmonic X–H stretches were on average 2.6% from 12 measured ones, some of them on free surfaces. That failed our check, as it did no better between like cases than predicting no change. Against 10 measured levels of dangling bonds at Si and SiC under SiO₂, HSE06 was 0.58 eV off on average (28% of the gap). That failed our check, as it did no better between like cases than predicting no change. On Si its +1/0 levels were on average 0.31 eV too low (28%), and its 0/−1 levels 0.13 eV too high (12%). On SiC those of a C adatom over a second-layer C, which may not be the measured centre, were 2.01 eV too high (62%). Against 46 measured levels of main-group defects in bulk crystals, placed in the middle of such stacks' channels, HSE06 gave a value for 43, and was 0.13 eV off on average (7% of the gap). That missed our marks, but beat predicting no change between like cases. Against 24 measured levels of transition metals placed likewise, HSE06 was 0.18 eV off on average (13% of the gap). That passed our check. Against 9 measured levels in insulators, which are less surely assigned, HSE06 gave a value for 7, and was 0.54 eV off on average (8% of the insulator's calculated gap), mostly too low. That missed our marks, but beat predicting no change between like cases. Against 36 measured valence offsets at insulators, HSE06 was 0.73 eV off on average (36% of their size), mostly too low. That missed our marks, but beat predicting no change between like cases. HSE06's isotropic hyperfine couplings were a median of 22% from 9 measured ones. That missed our marks, but beat predicting no change between like cases. For monoclinic HfO₂(001) on amorphous SiO₂, the HSE06 barrier for holes from monoclinic HfO₂ into amorphous SiO₂, as a mean over its interfaces, is 0.44 eV (43%) under the median of 2 laboratories' measurements."], "members": [{"member": "2 H", "note": "In HSE06 these two charges are never the lowest together. In HSE06's charge +4 the passivant has left the vacancy's neighbours, and bonds only to O149 and O227. That charge's energies and levels are those of the open vacancy with the passivant beside it. In HSE06's charge +3 the passivant has left the vacancy's neighbours, and bonds only to O149 and O227. That charge's energies and levels are those of the open vacancy with the passivant beside it. Bare: In r²SCAN charge 0 lies 0.57 eV lower, by its relaxation alone, once the defect has moved to a site nearby, which isn't counted here.", "HSE06": 0.95, "HISS": 1.49, "TASK": -0.07, "r²SCAN": 0.16}, {"member": "H", "note": "In HSE06 these two charges are never the lowest together. In HSE06's charge +3 the passivant has left the vacancy's neighbours, and bonds only to O149. That charge's energies and levels are those of the open vacancy with the passivant beside it. In HSE06's charge +2 the passivant has left the vacancy's neighbours, and bonds only to O267. That charge's energies and levels are those of the open vacancy with the passivant beside it. Bare: In r²SCAN charge 0 lies 0.57 eV lower, by its relaxation alone, once the defect has moved to a site nearby, which isn't counted here. With the passivant: In HSE06 these atoms have left their sites in the clean stack, by up to 1.9 Å: in charge +3, Si163; in charge +2, +1, 0 and −1, Si161. The energies and levels of such a charge include that rearrangement. With the passivant: In charge +2 the atoms ended in different forms in HSE06 and r²SCAN, so part of their difference is one of structure.", "HSE06": 4.92, "HISS": 5.63, "TASK": 4.1, "r²SCAN": 4.17}, {"member": "NH", "note": "In HSE06 these two charges are never the lowest together. In HSE06's charge +6 the group has come apart, as H269 has left it. In HSE06's charge +6 the passivant has left the vacancy's neighbours, and bonds only to O249. That charge's energies and levels are those of the open vacancy with the passivant beside it. In HSE06's charge +5 the group has come apart, as H269 has left it. In HSE06's charge +5 the passivant has left the vacancy's neighbours, and bonds only to O249. That charge's energies and levels are those of the open vacancy with the passivant beside it. Bare: In r²SCAN charge 0 lies 0.57 eV lower, by its relaxation alone, once the defect has moved to a site nearby, which isn't counted here. With the passivant: In HSE06 these atoms have left their sites in the clean stack, by up to 3.8 Å: in charge +6 and +5, Si163 and O249; in charge +4, O149; in charge +3, O249. The energies and levels of such a charge include that rearrangement. With the passivant: In charge +4 and +2 the atoms ended in different forms in HSE06 and r²SCAN, so part of their difference is one of structure. ", "HSE06": 2.03, "HISS": 2.55, "TASK": 1.78, "r²SCAN": 1.28}], "agreement": {"margin": 0.05, "HISS against HSE06": {"on_each_member's_sign": {"agree": 3, "disagree": 0}, "on_each_pair's_order": {"agree": 3, "disagree": 0}, "mean_difference": 0.59, "mean_absolute_difference_as_percent_of_the_mean_size": 22.4, "mean_absolute_difference_in_changes_between_members_as_percent_of_their_mean_size": 4.8}, "TASK against HSE06": {"on_each_member's_sign": {"agree": 2, "disagree": 1}, "on_each_pair's_order": {"agree": 3, "disagree": 0}, "mean_difference": -0.697, "mean_absolute_difference_as_percent_of_the_mean_size": 26.5, "mean_absolute_difference_in_changes_between_members_as_percent_of_their_mean_size": 19.4}, "r²SCAN against HSE06": {"on_each_member's_sign": {"agree": 3, "disagree": 0}, "on_each_pair's_order": {"agree": 3, "disagree": 0}, "mean_difference": -0.763, "mean_absolute_difference_as_percent_of_the_mean_size": 29.0, "mean_absolute_difference_in_changes_between_members_as_percent_of_their_mean_size": 1.0}}}, {"quantity": "the level +1/0 with the passivant, in eV over the valence edge of monoclinic HfO₂", "methods_and_checks": ["Plane-wave PAW DFT, with waves that fade out about a cutoff of 510 eV and end at 561, the one k-point (¼, ¼, ¼) and 0.01 eV of Gaussian smearing. The meta-GGA r²SCAN and the screened hybrid HSE06 each relaxed all the atoms, at a fixed lattice. The learned potential PET-MAD proposed the forms. Each defect is in its lowest held charge, and a group such as OH is whole unless a note says otherwise. A layer's band edges are calculated apart, in the same functional on a k-mesh, and lined up by the potential at its inner atoms. They are the bulk material's, and lack a thin layer's confinement, though a monolayer's are those of the lone sheet. A crystal's have r²SCAN's shift from spin–orbit coupling, which nothing else has, and a glass's lie in the tails of its bands. Against 10 measured activation energies of H₂'s reaction with dangling bonds and of the H's loss, with zero-point terms, HSE06 was 0.35 eV off on average (16% of their size). That missed our marks, but beat predicting no change between like cases. The others' mean misses were: HISS 0.36 eV (17%), r²SCAN 0.39 eV (18%). At the Si and Ge of a channel, its barriers counted from H₂ in the gas were on average 0.33 eV too low (21%), and its energies to free an H atom 0.48 eV too high (18%). Some of the measured barriers count from H₂ dissolved in the oxide, which could move that first error by 0.1 eV (6%) either way. Those are all in Si, SiGe, SiC or SiO₂, and no other material's, passivant's or step's energy was checked. r²SCAN's anharmonic X–H stretches were on average 2.6% from 12 measured ones, some of them on free surfaces. That failed our check, as it did no better between like cases than predicting no change. Against 10 measured levels of dangling bonds at Si and SiC under SiO₂, HSE06 was 0.58 eV off on average (28% of the gap). That failed our check, as it did no better between like cases than predicting no change. On Si its +1/0 levels were on average 0.31 eV too low (28%), and its 0/−1 levels 0.13 eV too high (12%). On SiC those of a C adatom over a second-layer C, which may not be the measured centre, were 2.01 eV too high (62%). Against 46 measured levels of main-group defects in bulk crystals, placed in the middle of such stacks' channels, HSE06 gave a value for 43, and was 0.13 eV off on average (7% of the gap). That missed our marks, but beat predicting no change between like cases. Against 24 measured levels of transition metals placed likewise, HSE06 was 0.18 eV off on average (13% of the gap). That passed our check. Against 9 measured levels in insulators, which are less surely assigned, HSE06 gave a value for 7, and was 0.54 eV off on average (8% of the insulator's calculated gap), mostly too low. That missed our marks, but beat predicting no change between like cases. Against 36 measured valence offsets at insulators, HSE06 was 0.73 eV off on average (36% of their size), mostly too low. That missed our marks, but beat predicting no change between like cases. HSE06's isotropic hyperfine couplings were a median of 22% from 9 measured ones. That missed our marks, but beat predicting no change between like cases. For monoclinic HfO₂(001) on amorphous SiO₂, the HSE06 barrier for holes from monoclinic HfO₂ into amorphous SiO₂, as a mean over its interfaces, is 0.44 eV (43%) under the median of 2 laboratories' measurements."], "members": [{"member": "F", "note": "In HSE06 these two charges are never the lowest together. In HSE06's charge 0 the passivant has left the defect's own atoms, and bonds to Hf46 and Si152. Bare: In r²SCAN charge 0 lies 0.57 eV lower, by its relaxation alone, once the defect has moved to a site nearby, which isn't counted here.", "HSE06": 5.64, "HISS": 6.33, "TASK": 5.61, "r²SCAN": 4.75}, {"member": "H", "note": "In HSE06 these two charges are never the lowest together. In HSE06's charge +3 the passivant has left the vacancy's neighbours, and bonds only to O149. That charge's energies and levels are those of the open vacancy with the passivant beside it. In HSE06's charge +2 the passivant has left the vacancy's neighbours, and bonds only to O267. That charge's energies and levels are those of the open vacancy with the passivant beside it. Bare: In r²SCAN charge 0 lies 0.57 eV lower, by its relaxation alone, once the defect has moved to a site nearby, which isn't counted here. With the passivant: In HSE06 these atoms have left their sites in the clean stack, by up to 1.9 Å: in charge +3, Si163; in charge +2, +1, 0 and −1, Si161. The energies and levels of such a charge include that rearrangement. With the passivant: In charge +2 the atoms ended in different forms in HSE06 and r²SCAN, so part of their difference is one of structure.", "HSE06": 6.38, "HISS": 7.24, "TASK": 5.45, "r²SCAN": 5.42}, {"member": "NH", "note": "In HSE06's charge +6 the group has come apart, as H269 has left it. In HSE06's charge +6 the passivant has left the vacancy's neighbours, and bonds only to O249. That charge's energies and levels are those of the open vacancy with the passivant beside it. In HSE06's charge +5 the group has come apart, as H269 has left it. In HSE06's charge +5 the passivant has left the vacancy's neighbours, and bonds only to O249. That charge's energies and levels are those of the open vacancy with the passivant beside it. Bare: In r²SCAN charge 0 lies 0.57 eV lower, by its relaxation alone, once the defect has moved to a site nearby, which isn't counted here. With the passivant: In HSE06 these atoms have left their sites in the clean stack, by up to 3.8 Å: in charge +6 and +5, Si163 and O249; in charge +4, O149; in charge +3, O249. The energies and levels of such a charge include that rearrangement. With the passivant: In charge +4 and +2 the atoms ended in different forms in HSE06 and r²SCAN, so part of their difference is one of structure. ", "HSE06": 1.9, "HISS": 2.65, "TASK": 0.81, "r²SCAN": 1.15}], "agreement": {"margin": 0.05, "HISS against HSE06": {"on_each_member's_sign": {"agree": 3, "disagree": 0}, "on_each_pair's_order": {"agree": 3, "disagree": 0}, "mean_difference": 0.767, "mean_absolute_difference_as_percent_of_the_mean_size": 16.5, "mean_absolute_difference_in_changes_between_members_as_percent_of_their_mean_size": 3.8}, "TASK against HSE06": {"on_each_member's_sign": {"agree": 3, "disagree": 0}, "on_each_pair's_order": {"agree": 2, "disagree": 1}, "mean_difference": -0.683, "mean_absolute_difference_as_percent_of_the_mean_size": 14.7, "mean_absolute_difference_in_changes_between_members_as_percent_of_their_mean_size": 23.7}, "r²SCAN against HSE06": {"on_each_member's_sign": {"agree": 3, "disagree": 0}, "on_each_pair's_order": {"agree": 3, "disagree": 0}, "mean_difference": -0.867, "mean_absolute_difference_as_percent_of_the_mean_size": 18.7, "mean_absolute_difference_in_changes_between_members_as_percent_of_their_mean_size": 4.7}}}, {"quantity": "the level +1/−1 with the passivant, in eV over the valence edge of monoclinic HfO₂", "methods_and_checks": ["Plane-wave PAW DFT, with waves that fade out about a cutoff of 510 eV and end at 561, the one k-point (¼, ¼, ¼) and 0.01 eV of Gaussian smearing. The meta-GGA r²SCAN and the screened hybrid HSE06 each relaxed all the atoms, at a fixed lattice. The learned potential PET-MAD proposed the forms. Each defect is in its lowest held charge, and a group such as OH is whole unless a note says otherwise. A layer's band edges are calculated apart, in the same functional on a k-mesh, and lined up by the potential at its inner atoms. They are the bulk material's, and lack a thin layer's confinement, though a monolayer's are those of the lone sheet. A crystal's have r²SCAN's shift from spin–orbit coupling, which nothing else has, and a glass's lie in the tails of its bands. Against 10 measured activation energies of H₂'s reaction with dangling bonds and of the H's loss, with zero-point terms, HSE06 was 0.35 eV off on average (16% of their size). That missed our marks, but beat predicting no change between like cases. The others' mean misses were: HISS 0.36 eV (17%), r²SCAN 0.39 eV (18%). At the Si and Ge of a channel, its barriers counted from H₂ in the gas were on average 0.33 eV too low (21%), and its energies to free an H atom 0.48 eV too high (18%). Some of the measured barriers count from H₂ dissolved in the oxide, which could move that first error by 0.1 eV (6%) either way. Those are all in Si, SiGe, SiC or SiO₂, and no other material's, passivant's or step's energy was checked. r²SCAN's anharmonic X–H stretches were on average 2.6% from 12 measured ones, some of them on free surfaces. That failed our check, as it did no better between like cases than predicting no change. Against 10 measured levels of dangling bonds at Si and SiC under SiO₂, HSE06 was 0.58 eV off on average (28% of the gap). That failed our check, as it did no better between like cases than predicting no change. On Si its +1/0 levels were on average 0.31 eV too low (28%), and its 0/−1 levels 0.13 eV too high (12%). On SiC those of a C adatom over a second-layer C, which may not be the measured centre, were 2.01 eV too high (62%). Against 46 measured levels of main-group defects in bulk crystals, placed in the middle of such stacks' channels, HSE06 gave a value for 43, and was 0.13 eV off on average (7% of the gap). That missed our marks, but beat predicting no change between like cases. Against 24 measured levels of transition metals placed likewise, HSE06 was 0.18 eV off on average (13% of the gap). That passed our check. Against 9 measured levels in insulators, which are less surely assigned, HSE06 gave a value for 7, and was 0.54 eV off on average (8% of the insulator's calculated gap), mostly too low. That missed our marks, but beat predicting no change between like cases. Against 36 measured valence offsets at insulators, HSE06 was 0.73 eV off on average (36% of their size), mostly too low. That missed our marks, but beat predicting no change between like cases. HSE06's isotropic hyperfine couplings were a median of 22% from 9 measured ones. That missed our marks, but beat predicting no change between like cases. For monoclinic HfO₂(001) on amorphous SiO₂, the HSE06 barrier for holes from monoclinic HfO₂ into amorphous SiO₂, as a mean over its interfaces, is 0.44 eV (43%) under the median of 2 laboratories' measurements."], "members": [{"member": "F", "note": "In HSE06's charge 0 the passivant has left the defect's own atoms, and bonds to Hf46 and Si152. Bare: In r²SCAN charge 0 lies 0.57 eV lower, by its relaxation alone, once the defect has moved to a site nearby, which isn't counted here.", "HSE06": 4.81, "HISS": 5.59, "TASK": 4.12, "r²SCAN": 4.0}, {"member": "H", "note": "In HSE06's charge +3 the passivant has left the vacancy's neighbours, and bonds only to O149. That charge's energies and levels are those of the open vacancy with the passivant beside it. In HSE06's charge +2 the passivant has left the vacancy's neighbours, and bonds only to O267. That charge's energies and levels are those of the open vacancy with the passivant beside it. Bare: In r²SCAN charge 0 lies 0.57 eV lower, by its relaxation alone, once the defect has moved to a site nearby, which isn't counted here. With the passivant: In HSE06 these atoms have left their sites in the clean stack, by up to 1.9 Å: in charge +3, Si163; in charge +2, +1, 0 and −1, Si161. The energies and levels of such a charge include that rearrangement. With the passivant: In charge +2 the atoms ended in different forms in HSE06 and r²SCAN, so part of their difference is one of structure.", "HSE06": 5.01, "HISS": 5.8, "TASK": 4.58, "r²SCAN": 4.21}], "agreement": {"margin": 0.05, "HISS against HSE06": {"on_each_member's_sign": {"agree": 2, "disagree": 0}, "on_each_pair's_order": {"agree": 1, "disagree": 0}, "mean_difference": 0.785, "mean_absolute_difference_as_percent_of_the_mean_size": 16.0, "mean_absolute_difference_in_changes_between_members_as_percent_of_their_mean_size": 5.0}, "TASK against HSE06": {"on_each_member's_sign": {"agree": 2, "disagree": 0}, "on_each_pair's_order": {"agree": 1, "disagree": 0}, "mean_difference": -0.56, "mean_absolute_difference_as_percent_of_the_mean_size": 11.4, "mean_absolute_difference_in_changes_between_members_as_percent_of_their_mean_size": 130.0}, "r²SCAN against HSE06": {"on_each_member's_sign": {"agree": 2, "disagree": 0}, "on_each_pair's_order": {"agree": 1, "disagree": 0}, "mean_difference": -0.805, "mean_absolute_difference_as_percent_of_the_mean_size": 16.4, "mean_absolute_difference_in_changes_between_members_as_percent_of_their_mean_size": 5.0}}}, {"quantity": "the level 0/−1 with the passivant, in eV over the valence edge of monoclinic HfO₂", "methods_and_checks": ["Plane-wave PAW DFT, with waves that fade out about a cutoff of 510 eV and end at 561, the one k-point (¼, ¼, ¼) and 0.01 eV of Gaussian smearing. The meta-GGA r²SCAN and the screened hybrid HSE06 each relaxed all the atoms, at a fixed lattice. The learned potential PET-MAD proposed the forms. Each defect is in its lowest held charge, and a group such as OH is whole unless a note says otherwise. A layer's band edges are calculated apart, in the same functional on a k-mesh, and lined up by the potential at its inner atoms. They are the bulk material's, and lack a thin layer's confinement, though a monolayer's are those of the lone sheet. A crystal's have r²SCAN's shift from spin–orbit coupling, which nothing else has, and a glass's lie in the tails of its bands. Against 10 measured activation energies of H₂'s reaction with dangling bonds and of the H's loss, with zero-point terms, HSE06 was 0.35 eV off on average (16% of their size). That missed our marks, but beat predicting no change between like cases. The others' mean misses were: HISS 0.36 eV (17%), r²SCAN 0.39 eV (18%). At the Si and Ge of a channel, its barriers counted from H₂ in the gas were on average 0.33 eV too low (21%), and its energies to free an H atom 0.48 eV too high (18%). Some of the measured barriers count from H₂ dissolved in the oxide, which could move that first error by 0.1 eV (6%) either way. Those are all in Si, SiGe, SiC or SiO₂, and no other material's, passivant's or step's energy was checked. r²SCAN's anharmonic X–H stretches were on average 2.6% from 12 measured ones, some of them on free surfaces. That failed our check, as it did no better between like cases than predicting no change. Against 10 measured levels of dangling bonds at Si and SiC under SiO₂, HSE06 was 0.58 eV off on average (28% of the gap). That failed our check, as it did no better between like cases than predicting no change. On Si its +1/0 levels were on average 0.31 eV too low (28%), and its 0/−1 levels 0.13 eV too high (12%). On SiC those of a C adatom over a second-layer C, which may not be the measured centre, were 2.01 eV too high (62%). Against 46 measured levels of main-group defects in bulk crystals, placed in the middle of such stacks' channels, HSE06 gave a value for 43, and was 0.13 eV off on average (7% of the gap). That missed our marks, but beat predicting no change between like cases. Against 24 measured levels of transition metals placed likewise, HSE06 was 0.18 eV off on average (13% of the gap). That passed our check. Against 9 measured levels in insulators, which are less surely assigned, HSE06 gave a value for 7, and was 0.54 eV off on average (8% of the insulator's calculated gap), mostly too low. That missed our marks, but beat predicting no change between like cases. Against 36 measured valence offsets at insulators, HSE06 was 0.73 eV off on average (36% of their size), mostly too low. That missed our marks, but beat predicting no change between like cases. HSE06's isotropic hyperfine couplings were a median of 22% from 9 measured ones. That missed our marks, but beat predicting no change between like cases. For monoclinic HfO₂(001) on amorphous SiO₂, the HSE06 barrier for holes from monoclinic HfO₂ into amorphous SiO₂, as a mean over its interfaces, is 0.44 eV (43%) under the median of 2 laboratories' measurements."], "members": [{"member": "F", "note": "In HSE06 these two charges are never the lowest together. In HSE06's charge 0 the passivant has left the defect's own atoms, and bonds to Hf46 and Si152. Bare: In r²SCAN charge 0 lies 0.57 eV lower, by its relaxation alone, once the defect has moved to a site nearby, which isn't counted here.", "HSE06": 3.98, "HISS": 4.86, "TASK": 2.63, "r²SCAN": 3.25}, {"member": "H", "note": "In HSE06 these two charges are never the lowest together. In HSE06's charge +3 the passivant has left the vacancy's neighbours, and bonds only to O149. That charge's energies and levels are those of the open vacancy with the passivant beside it. In HSE06's charge +2 the passivant has left the vacancy's neighbours, and bonds only to O267. That charge's energies and levels are those of the open vacancy with the passivant beside it. Bare: In r²SCAN charge 0 lies 0.57 eV lower, by its relaxation alone, once the defect has moved to a site nearby, which isn't counted here. With the passivant: In HSE06 these atoms have left their sites in the clean stack, by up to 1.9 Å: in charge +3, Si163; in charge +2, +1, 0 and −1, Si161. The energies and levels of such a charge include that rearrangement. With the passivant: In charge +2 the atoms ended in different forms in HSE06 and r²SCAN, so part of their difference is one of structure.", "HSE06": 3.64, "HISS": 4.37, "TASK": 3.71, "r²SCAN": 2.99}], "agreement": {"margin": 0.05, "HISS against HSE06": {"on_each_member's_sign": {"agree": 2, "disagree": 0}, "on_each_pair's_order": {"agree": 1, "disagree": 0}, "mean_difference": 0.805, "mean_absolute_difference_as_percent_of_the_mean_size": 21.1, "mean_absolute_difference_in_changes_between_members_as_percent_of_their_mean_size": 44.1}, "TASK against HSE06": {"on_each_member's_sign": {"agree": 2, "disagree": 0}, "on_each_pair's_order": {"agree": 0, "disagree": 1}, "mean_difference": -0.64, "mean_absolute_difference_as_percent_of_the_mean_size": 18.6, "mean_absolute_difference_in_changes_between_members_as_percent_of_their_mean_size": 417.6}, "r²SCAN against HSE06": {"on_each_member's_sign": {"agree": 2, "disagree": 0}, "on_each_pair's_order": {"agree": 1, "disagree": 0}, "mean_difference": -0.69, "mean_absolute_difference_as_percent_of_the_mean_size": 18.1, "mean_absolute_difference_in_changes_between_members_as_percent_of_their_mean_size": 23.5}}}, {"quantity": "the level +3/+1 with the passivant, in eV over the valence edge of monoclinic HfO₂", "methods_and_checks": ["Plane-wave PAW DFT, with waves that fade out about a cutoff of 510 eV and end at 561, the one k-point (¼, ¼, ¼) and 0.01 eV of Gaussian smearing. The meta-GGA r²SCAN and the screened hybrid HSE06 each relaxed all the atoms, at a fixed lattice. The learned potential PET-MAD proposed the forms. Each defect is in its lowest held charge, and a group such as OH is whole unless a note says otherwise. A layer's band edges are calculated apart, in the same functional on a k-mesh, and lined up by the potential at its inner atoms. They are the bulk material's, and lack a thin layer's confinement, though a monolayer's are those of the lone sheet. A crystal's have r²SCAN's shift from spin–orbit coupling, which nothing else has, and a glass's lie in the tails of its bands. Against 10 measured activation energies of H₂'s reaction with dangling bonds and of the H's loss, with zero-point terms, HSE06 was 0.35 eV off on average (16% of their size). That missed our marks, but beat predicting no change between like cases. The others' mean misses were: HISS 0.36 eV (17%), r²SCAN 0.39 eV (18%). At the Si and Ge of a channel, its barriers counted from H₂ in the gas were on average 0.33 eV too low (21%), and its energies to free an H atom 0.48 eV too high (18%). Some of the measured barriers count from H₂ dissolved in the oxide, which could move that first error by 0.1 eV (6%) either way. Those are all in Si, SiGe, SiC or SiO₂, and no other material's, passivant's or step's energy was checked. r²SCAN's anharmonic X–H stretches were on average 2.6% from 12 measured ones, some of them on free surfaces. That failed our check, as it did no better between like cases than predicting no change. Against 10 measured levels of dangling bonds at Si and SiC under SiO₂, HSE06 was 0.58 eV off on average (28% of the gap). That failed our check, as it did no better between like cases than predicting no change. On Si its +1/0 levels were on average 0.31 eV too low (28%), and its 0/−1 levels 0.13 eV too high (12%). On SiC those of a C adatom over a second-layer C, which may not be the measured centre, were 2.01 eV too high (62%). Against 46 measured levels of main-group defects in bulk crystals, placed in the middle of such stacks' channels, HSE06 gave a value for 43, and was 0.13 eV off on average (7% of the gap). That missed our marks, but beat predicting no change between like cases. Against 24 measured levels of transition metals placed likewise, HSE06 was 0.18 eV off on average (13% of the gap). That passed our check. Against 9 measured levels in insulators, which are less surely assigned, HSE06 gave a value for 7, and was 0.54 eV off on average (8% of the insulator's calculated gap), mostly too low. That missed our marks, but beat predicting no change between like cases. Against 36 measured valence offsets at insulators, HSE06 was 0.73 eV off on average (36% of their size), mostly too low. That missed our marks, but beat predicting no change between like cases. HSE06's isotropic hyperfine couplings were a median of 22% from 9 measured ones. That missed our marks, but beat predicting no change between like cases. For monoclinic HfO₂(001) on amorphous SiO₂, the HSE06 barrier for holes from monoclinic HfO₂ into amorphous SiO₂, as a mean over its interfaces, is 0.44 eV (43%) under the median of 2 laboratories' measurements."], "members": [{"member": "H", "note": "In HSE06's charge +3 the passivant has left the vacancy's neighbours, and bonds only to O149. That charge's energies and levels are those of the open vacancy with the passivant beside it. In HSE06's charge +2 the passivant has left the vacancy's neighbours, and bonds only to O267. That charge's energies and levels are those of the open vacancy with the passivant beside it. Bare: In r²SCAN charge 0 lies 0.57 eV lower, by its relaxation alone, once the defect has moved to a site nearby, which isn't counted here. With the passivant: In HSE06 these atoms have left their sites in the clean stack, by up to 1.9 Å: in charge +3, Si163; in charge +2, +1, 0 and −1, Si161. The energies and levels of such a charge include that rearrangement. With the passivant: In charge +2 the atoms ended in different forms in HSE06 and r²SCAN, so part of their difference is one of structure.", "HSE06": 2.75, "HISS": 3.36, "TASK": 1.95, "r²SCAN": 1.96}, {"member": "NH", "note": "In HSE06's charge +6 the group has come apart, as H269 has left it. In HSE06's charge +6 the passivant has left the vacancy's neighbours, and bonds only to O249. That charge's energies and levels are those of the open vacancy with the passivant beside it. In HSE06's charge +5 the group has come apart, as H269 has left it. In HSE06's charge +5 the passivant has left the vacancy's neighbours, and bonds only to O249. That charge's energies and levels are those of the open vacancy with the passivant beside it. Bare: In r²SCAN charge 0 lies 0.57 eV lower, by its relaxation alone, once the defect has moved to a site nearby, which isn't counted here. With the passivant: In HSE06 these atoms have left their sites in the clean stack, by up to 3.8 Å: in charge +6 and +5, Si163 and O249; in charge +4, O149; in charge +3, O249. The energies and levels of such a charge include that rearrangement. With the passivant: In charge +4 and +2 the atoms ended in different forms in HSE06 and r²SCAN, so part of their difference is one of structure. ", "HSE06": 1.83, "HISS": 2.3, "TASK": 1.26, "r²SCAN": 1.01}], "agreement": {"margin": 0.05, "HISS against HSE06": {"on_each_member's_sign": {"agree": 2, "disagree": 0}, "on_each_pair's_order": {"agree": 1, "disagree": 0}, "mean_difference": 0.54, "mean_absolute_difference_as_percent_of_the_mean_size": 23.6, "mean_absolute_difference_in_changes_between_members_as_percent_of_their_mean_size": 15.2}, "TASK against HSE06": {"on_each_member's_sign": {"agree": 2, "disagree": 0}, "on_each_pair's_order": {"agree": 1, "disagree": 0}, "mean_difference": -0.685, "mean_absolute_difference_as_percent_of_the_mean_size": 29.9, "mean_absolute_difference_in_changes_between_members_as_percent_of_their_mean_size": 25.0}, "r²SCAN against HSE06": {"on_each_member's_sign": {"agree": 2, "disagree": 0}, "on_each_pair's_order": {"agree": 1, "disagree": 0}, "mean_difference": -0.805, "mean_absolute_difference_as_percent_of_the_mean_size": 35.2, "mean_absolute_difference_in_changes_between_members_as_percent_of_their_mean_size": 3.3}}}, {"quantity": "the level +2/+1 with the passivant, in eV over the valence edge of monoclinic HfO₂", "methods_and_checks": ["Plane-wave PAW DFT, with waves that fade out about a cutoff of 510 eV and end at 561, the one k-point (¼, ¼, ¼) and 0.01 eV of Gaussian smearing. The meta-GGA r²SCAN and the screened hybrid HSE06 each relaxed all the atoms, at a fixed lattice. The learned potential PET-MAD proposed the forms. Each defect is in its lowest held charge, and a group such as OH is whole unless a note says otherwise. A layer's band edges are calculated apart, in the same functional on a k-mesh, and lined up by the potential at its inner atoms. They are the bulk material's, and lack a thin layer's confinement, though a monolayer's are those of the lone sheet. A crystal's have r²SCAN's shift from spin–orbit coupling, which nothing else has, and a glass's lie in the tails of its bands. Against 10 measured activation energies of H₂'s reaction with dangling bonds and of the H's loss, with zero-point terms, HSE06 was 0.35 eV off on average (16% of their size). That missed our marks, but beat predicting no change between like cases. The others' mean misses were: HISS 0.36 eV (17%), r²SCAN 0.39 eV (18%). At the Si and Ge of a channel, its barriers counted from H₂ in the gas were on average 0.33 eV too low (21%), and its energies to free an H atom 0.48 eV too high (18%). Some of the measured barriers count from H₂ dissolved in the oxide, which could move that first error by 0.1 eV (6%) either way. Those are all in Si, SiGe, SiC or SiO₂, and no other material's, passivant's or step's energy was checked. r²SCAN's anharmonic X–H stretches were on average 2.6% from 12 measured ones, some of them on free surfaces. That failed our check, as it did no better between like cases than predicting no change. Against 10 measured levels of dangling bonds at Si and SiC under SiO₂, HSE06 was 0.58 eV off on average (28% of the gap). That failed our check, as it did no better between like cases than predicting no change. On Si its +1/0 levels were on average 0.31 eV too low (28%), and its 0/−1 levels 0.13 eV too high (12%). On SiC those of a C adatom over a second-layer C, which may not be the measured centre, were 2.01 eV too high (62%). Against 46 measured levels of main-group defects in bulk crystals, placed in the middle of such stacks' channels, HSE06 gave a value for 43, and was 0.13 eV off on average (7% of the gap). That missed our marks, but beat predicting no change between like cases. Against 24 measured levels of transition metals placed likewise, HSE06 was 0.18 eV off on average (13% of the gap). That passed our check. Against 9 measured levels in insulators, which are less surely assigned, HSE06 gave a value for 7, and was 0.54 eV off on average (8% of the insulator's calculated gap), mostly too low. That missed our marks, but beat predicting no change between like cases. Against 36 measured valence offsets at insulators, HSE06 was 0.73 eV off on average (36% of their size), mostly too low. That missed our marks, but beat predicting no change between like cases. HSE06's isotropic hyperfine couplings were a median of 22% from 9 measured ones. That missed our marks, but beat predicting no change between like cases. For monoclinic HfO₂(001) on amorphous SiO₂, the HSE06 barrier for holes from monoclinic HfO₂ into amorphous SiO₂, as a mean over its interfaces, is 0.44 eV (43%) under the median of 2 laboratories' measurements."], "members": [{"member": "H", "note": "In HSE06 these two charges are never the lowest together. In HSE06's charge +3 the passivant has left the vacancy's neighbours, and bonds only to O149. That charge's energies and levels are those of the open vacancy with the passivant beside it. In HSE06's charge +2 the passivant has left the vacancy's neighbours, and bonds only to O267. That charge's energies and levels are those of the open vacancy with the passivant beside it. Bare: In r²SCAN charge 0 lies 0.57 eV lower, by its relaxation alone, once the defect has moved to a site nearby, which isn't counted here. With the passivant: In HSE06 these atoms have left their sites in the clean stack, by up to 1.9 Å: in charge +3, Si163; in charge +2, +1, 0 and −1, Si161. The energies and levels of such a charge include that rearrangement. With the passivant: In charge +2 the atoms ended in different forms in HSE06 and r²SCAN, so part of their difference is one of structure.", "HSE06": 0.58, "HISS": 1.1, "TASK": -0.19, "r²SCAN": -0.26}, {"member": "NH", "note": "In HSE06 these two charges are never the lowest together. In HSE06's charge +6 the group has come apart, as H269 has left it. In HSE06's charge +6 the passivant has left the vacancy's neighbours, and bonds only to O249. That charge's energies and levels are those of the open vacancy with the passivant beside it. In HSE06's charge +5 the group has come apart, as H269 has left it. In HSE06's charge +5 the passivant has left the vacancy's neighbours, and bonds only to O249. That charge's energies and levels are those of the open vacancy with the passivant beside it. Bare: In r²SCAN charge 0 lies 0.57 eV lower, by its relaxation alone, once the defect has moved to a site nearby, which isn't counted here. With the passivant: In HSE06 these atoms have left their sites in the clean stack, by up to 3.8 Å: in charge +6 and +5, Si163 and O249; in charge +4, O149; in charge +3, O249. The energies and levels of such a charge include that rearrangement. With the passivant: In charge +4 and +2 the atoms ended in different forms in HSE06 and r²SCAN, so part of their difference is one of structure. ", "HSE06": 1.63, "HISS": 2.05, "TASK": 0.74, "r²SCAN": 0.73}], "agreement": {"margin": 0.05, "HISS against HSE06": {"on_each_member's_sign": {"agree": 2, "disagree": 0}, "on_each_pair's_order": {"agree": 1, "disagree": 0}, "mean_difference": 0.47, "mean_absolute_difference_as_percent_of_the_mean_size": 42.5, "mean_absolute_difference_in_changes_between_members_as_percent_of_their_mean_size": 9.5}, "TASK against HSE06": {"on_each_member's_sign": {"agree": 1, "disagree": 1}, "on_each_pair's_order": {"agree": 1, "disagree": 0}, "mean_difference": -0.83, "mean_absolute_difference_as_percent_of_the_mean_size": 75.1, "mean_absolute_difference_in_changes_between_members_as_percent_of_their_mean_size": 11.4}, "r²SCAN against HSE06": {"on_each_member's_sign": {"agree": 1, "disagree": 1}, "on_each_pair's_order": {"agree": 1, "disagree": 0}, "mean_difference": -0.87, "mean_absolute_difference_as_percent_of_the_mean_size": 78.7, "mean_absolute_difference_in_changes_between_members_as_percent_of_their_mean_size": 5.7}}}]}